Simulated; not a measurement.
{"formula": "NaLiRhCl6", "space_group": "P-31c", "property": "magnetic ground state among collinear orders", "method": {"name": "r²SCAN", "program": "dft", "known_error": "On oxides and halides that come out as metals without a U in our tests, it told rightly whether a magnet has a net moment or is an antiferromagnet in 25 of 44, and gave moments to 32 of 38 that have no magnetic order. Its competing phases and elements may have used any of our builds. Put on one zero, their energies agreed within 0.13 meV per atom in nine of ten, but about one magnetic run in fifty ended in another state."}, "notes": ["The moments are spins alone, and a site's is that within a sphere whose radius is about 0.4 of its atom's shortest bond. That holds only a third to three quarters of a 4d or 5d ion's spin.", "Without a U, r²SCAN can turn an insulating oxide or halide with moments into a metal.", "r²SCAN can give a metal moments that are too large, or that the real one lacks, and can choose the wrong order."], "caution": "Some of these results are doubtful; see the notes after them.", "values": {"magnetic_order": "ferromagnetic", "kind_of_order_is_decided_in_this_method": true, "net_moment_μB_per_formula_unit": 1.0, "magnetisation_T": 0.058, "site_moments_μB": {"Rh": 0.48, "Cl": 0.06}, "spin_polarisation_at_fermi_level_percent": -100, "whole_band_gap_of_the_insulating_spin_eV": 2.28, "list_of_orders": [{"order": "parallel spins", "energy_meV_per_magnetic_atom": 0}, {"order": "spins opposed in none of the Rh–Rh pairs at 6.31 Å and half at 6.90 Å", "energy_meV_per_magnetic_atom": 11.4}, {"order": "spins opposed in 2/3 of the Rh–Rh pairs at 6.31 Å and 1/3 at 6.90 Å", "energy_meV_per_magnetic_atom": 14.8}, {"order": "spins opposed in 2/3 of the Rh–Rh pairs at 6.31 Å and half at 6.90 Å", "energy_meV_per_magnetic_atom": 19.3}]}, "structure": {"cell": {"a": 6.308, "c": 11.715}, "sites": [["Na", "2b", 0, 0, 0], ["Li", "2c", "1/3", "2/3", 0.25], ["Rh", "2d", "2/3", "1/3", 0.25], ["Cl", "12i", 0.0234, 0.3724, 0.6362]], "relaxed_in": "r²SCAN", "starting_structure": "a calculated one from the Alexandria database"}, "ground_state": {"method": "r²SCAN", "program": "dft", "energy_above_hull_meV_per_atom": 45}, "notes_on_the_results": {"notes": ["By their coarse meshes of k-points, the list's energies can be several meV off.", "The polarisation is averaged over about 0.1 eV, and is negative since it favours the minority spin.", "This is the lowest state found from nine collinear starts. The list's distances and energies, per Rh, are from rougher runs with fewer k-points, on the structure relaxed from parallel spins. With the full k-points, and relaxed only where that promised a gain, the best other state lies 10.6 meV per Rh higher. The list leaves out further states, from +19.6 up.", "The Rh ions lie on a symmetry axis and, by a rough count from the net moment, may have their d level partly filled. Uniform strains that split it led to no clearly lower state, but no run started from a Jahn–Teller distortion that alternates from ion to ion. So r²SCAN could have missed a gap that needs such a distortion, or an order of the orbitals or charges.", "It is a half-metal, with its gap in the majority spin.", "The ground state leaves out spin–orbit coupling, which is strong on Rh, and can change or remove the moments, and with them the order and any gap."]}}